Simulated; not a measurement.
{"formula": "Zr2AuC", "space_group": "Cmcm", "property": "relaxed structure and formation energy", "method": {"name": "r²SCAN", "program": "our DFT code", "known_error": "On alloys and other crystals with few anions or none in our tests, it missed measured formation enthalpies by 0.05 eV per atom and volumes by 1.5% on average. Its competing phases and elements may have used any of our builds. Put on one zero, their energies agreed within 0.13 meV per atom in nine of ten, but about one magnetic run in fifty ended in another state."}, "notes": ["A learned potential took the relaxation's first steps, and DFT finished it. No distortion of lower symmetry was looked for, except any that an order of spins or orbitals brings, so the crystal may be unstable against one.", "The values with spin–orbit coupling rest on a further run, with no atom moved. All the others leave it out. In our tests on six compounds, our DFT code and VASP differed by 0.01 eV per atom on average in the coupling's effect on the formation energy.", "The hull is built from a list of measured and predicted phases of these elements, in the same method. Most of those were relaxed by a learned potential and then loosely by DFT, which in a few left the potential's cell as it was.", "In our tests the cohesive energies of 22 transition metals missed by 0.4 eV per atom on average, and a compound carries its elements' errors in proportion.", "The states at the Fermi level are averaged over about 0.1 eV.", "A label such as Zr1 counts that element's sites, in the structure's order.", "The formation energy is relative to ω-Zr (lower in r²SCAN than its usual form), fcc Au and graphite.", "Our list of phases has no other structure of this formula, so none was compared."], "values": {"formation_energy_eV_per_atom": -0.834, "energy_above_hull_meV_per_atom": 0, "cohesive_energy_eV_per_atom": 6.44, "band_gap_eV": 0.0, "states_at_fermi_level_per_eV_per_atom": 0.61, "unenhanced_sommerfeld_coefficient_mJ_per_K2_per_mol_of_atoms": 1.45, "density_g_per_cm3": 9.76, "volume_Å3_per_atom": 16.65, "magnetic_order": "none", "formation_energy_with_spin_orbit_eV_per_atom": -0.85, "band_gap_with_spin_orbit_eV": 0.0, "states_at_fermi_level_with_spin_orbit_per_eV_per_atom": 0.59, "dimensions_of_bonding": 3, "is_polar": false, "nearest_neighbours_Å": {"Zr–C": 2.29, "Au–Au": 2.81}, "neighbours": {"Zr1": "2 C at 2.29 Å (91° apart), 6 Au at 3.04 Å and 7 Zr (1 at 3.21, 2 at 3.28 and 4 at 3.42 Å)", "Zr2": "4 C (2 at 2.30 and 2 at 2.36 Å), 1 Au at 2.88 Å and 11 Zr at 3.17 to 3.42 Å", "Au": "4 Au (2 at 2.81 and 2 at 3.28 Å) and 7 Zr (1 at 2.88 and 6 at 3.04 Å)", "C": "6 Zr (2 at 2.29, 2 at 2.30 and 2 at 2.36 Å) [CZr₆ octahedron, angles 86 to 94°]"}, "lowest_mixture_of_other_formulas": [{"formula": "Zr6C5", "space_group": "C2/m", "share_of_atoms": 0.5, "formation_energy_eV_per_atom": -0.975, "structure_is_from": "Alexandria"}, {"formula": "Zr7Au10", "space_group": "Cmce", "share_of_atoms": 0.386, "formation_energy_eV_per_atom": -0.652, "structure_is_by_analogy": true}, {"formula": "Zr3AuC", "space_group": "Cmcm", "share_of_atoms": 0.114, "formation_energy_eV_per_atom": -0.756, "structure_is_from": "OQMD"}], "energy_above_that_mixture_meV_per_atom": -8}, "structure": {"cell": {"a": 3.277, "b": 17.309, "c": 4.698}, "sites": [["Zr", "4c", 0, 0.1034, 0.25], ["Zr", "4c", 0, 0.2891, 0.25], ["Au", "4c", 0, 0.4555, 0.25], ["C", "4c", 0, 0.6962, 0.25]], "relaxed_in": "r²SCAN", "before_relaxation": {"source": "a calculated one from the Open Quantum Materials Database", "space_group": "Cmcm", "cell": {"a": 3.284, "b": 17.443, "c": 4.716}, "sites": [["Zr", "4c", 0, 0.1044, 0.25], ["Zr", "4c", 0, 0.2888, 0.25], ["Au", "4c", 0, 0.455, 0.25], ["C", "4c", 0, 0.6965, 0.25]]}}, "notes_on_the_results": {"notes": ["Through its 2 C, Zr1 shares an edge with 1 Zr, and corners with 8 Zr (Zr–C–Zr 91 to 180°). Through its 4 C, Zr2 shares edges with 5 Zr, and corners with 10 Zr (Zr–C–Zr 91 to 180°). That count leaves out Au.", "The relaxed crystal is itself among the listed phases, one from OQMD.", "No lower state came from starting with parallel or opposed spins."]}, "run_times": {"relaxation_and_ground_state": ["The learned potential PET-MAD, first guess at the structure, which DFT may not use (8 atoms): 21 s on 4 vCPUs (AMD EPYC).", "Our DFT code, r²SCAN single point, 9 runs (8 atoms): from 9 s (288 k-points, light settings) to 30 s (288 k-points, spin-polarised, light settings) on 4 vCPUs (AMD EPYC), summing to 3.1 min.", "Our DFT code, r²SCAN single point, 2 runs (16 atoms, 144 k-points, spin-polarised, light settings): 15 to 21 s each on 16 vCPUs (AMD EPYC).", "Our DFT code, r²SCAN relaxation (8 atoms, 336 k-points, 6 steps): 11 s on 16 vCPUs (AMD EPYC).", "Our DFT code, r²SCAN single point with band energies (8 atoms, 336 k-points, bands at 291 k-points): 9 s on 16 vCPUs (AMD EPYC).", "Our DFT code, r²SCAN single point with density of states (8 atoms, 162 k-points, 1,296-point k-mesh for the density of states): 7 s on 16 vCPUs (AMD EPYC).", "Our DFT code, r²SCAN+SOC single point with density of states (8 atoms, 162 k-points, 1,296-point k-mesh for the density of states): 21 s on 16 vCPUs (AMD EPYC).", "Together these used 36 vCPU-minutes."]}}